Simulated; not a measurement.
{"property": "migration barrier, by several methods", "host": "WS2", "host_structure": "bulk 2H", "defect": "interstitial H", "charge": 1, "unpaired_electrons": 0, "definition": "The highest point of the lowest path that was found on which the guest can travel without end in at least one direction, counted from the defect's lowest form (a form is a relaxed local minimum), at a fixed charge and spin. As for diffusion in equilibrium, the path needn't pass through that form, though a guest that starts there has to get out of it first. The guest may take a host atom's site while that atom stays beside it (within 3.3 Å for the lowest form, unless the path has a lower one, and about 4.7 Å on the way, or 0.3 Å more in the larger cell). It leaves out the energy to form the defect, and any trapping at others. That path is r²SCAN's, for travel within the (0 0 1) plane. A rough first look in r²SCAN tried the charges +1 and −1. This one was taken as the lowest of those over part of the gap. It needn't be the stable one at a given Fermi level.", "in_every_method": "The structures are r²SCAN's, in fixed supercells on the host's measured lattice (Schutte et al., 1987, doi:10.1016/0022-4596(87)90057-0), and the other methods' values are at those. A method shares the doubts of those that it builds on. There is no zero-point, thermal or spin–orbit term, and the two functionals have no added dispersion term. The values are for supercells with no spin polarisation, and a state with opposite moments on two parts of the defect can be lower. A charged cell has a uniform background, and no correction, which would nearly cancel in a barrier.", "check_against_measurements": "Only the two functionals were set against measurements of anything like this defect. The search can miss a lower form or path, which no later method would mend, and a measured barrier can include trapping or be along a harder direction.", "methods": [{"method": "r²SCAN", "program": "dft", "how": "Plane-wave PAW DFT, on the host's measured lattice (Schutte et al., 1987, doi:10.1016/0022-4596(87)90057-0), with the supercell fixed and all atoms free, but for one far atom in each layer, whose two coordinates along the layer were fixed to keep the layers in register. Forms were relaxed from many starts and joined by climbing-image elastic bands, in r²SCAN at 420 eV, in 72 sites with one mean-value k-point. The search then went on from its low forms and hops in 192 sites with one mean-value k-point. In all it took 74 relaxations and 42 bands in r²SCAN. r²SCAN's barrier is from single points on the deciding structures, at 520 eV with 2×2×2 k-points. Those runs were made earlier, and aren't among the times below.", "known_error": "It missed 10 loosely measured barriers of interstitials, most in nitrides, by 0.43 eV on average (at worst 1.15 too low).", "barrier_eV": 0.28}, {"method": "HSE06", "program": "dft", "how": "r²SCAN's value, plus the change from r²SCAN to HSE06 in self-consistent single points, in 72 sites at 520 eV with one mean-value k-point.", "known_error": "With its own structures it did about as well as r²SCAN on those.", "barrier_eV": 0.29}, {"method": "RPA+ on r²SCAN's orbitals", "program": "dft", "how": "r²SCAN's value, plus the change from r²SCAN to exact exchange with random-phase correlation and a local short-range correction, evaluated once on r²SCAN's orbitals. That is for the whole cell of 72 sites at 500 eV, without the cores' correlation, at the one k-point (½, ½, 0).", "known_error": "It wasn't checked on this sort of defect, and was no nearer than r²SCAN to other guests' measured barriers. Another k-point moved its change by up to 0.24 eV in a test with a small gap, and by 0.03 or less in four others.", "barrier_eV": 0.36, "each_run_with_its_scf": ["27.7 minutes on 32 vCPUs, with 22 GiB", "24.4 minutes on 32 vCPUs, with 22 GiB"]}, {"method": "RPA+ on HSE06's orbitals", "program": "dft", "how": "HSE06's value, plus the change from HSE06 to exact exchange with random-phase correlation and a local short-range correction, evaluated once on HSE06's orbitals. That is for the whole cell of 72 sites at 500 eV, without the cores' correlation, at the one k-point (½, ½, 0).", "known_error": "It wasn't checked on this sort of defect, and was no nearer than r²SCAN to other guests' measured barriers. Other k-points moved its change by up to 0.05 eV in five hops in Si and Ge.", "doubts": ["Some of these results are doubtful; see the notes after them."], "barrier_eV": 0.36, "each_run_with_its_scf": ["35.6 minutes on 32 vCPUs, with 31 GiB", "30.6 minutes on 32 vCPUs, with 31 GiB"], "notes_on_the_results": {"doubts": ["The program warned of gap_may_close, as given below."]}}, {"method": "CCSD(T) embedded in RPA+", "program": "dft", "how": "The value in RPA+ on HSE06's orbitals, plus the change when coupled cluster with singles, doubles and perturbative triples replaces it for 54 electrons on and around 1 H, 2 S and 3 W, in the same cell and at the same k-point. It keeps about 8 to 11 virtual natural orbitals for each occupied one, with an MP2 correction for more. The rest of the crystal stays in RPA+.", "known_error": "It wasn't checked on this sort of defect, and was no nearer than r²SCAN to other guests' measured barriers. A larger region or more virtual orbitals moved it by up to 0.03 eV in five simple closed-shell hops.", "doubts": ["Some of these results are doubtful; see the notes after them."], "barrier_eV": 0.33, "each_run_with_its_scf_and_rpa": ["66.7 minutes on 32 vCPUs, with 40 GiB", "64.7 minutes on 32 vCPUs, with 40 GiB"], "notes_on_the_results": {"doubts": ["The region's orbitals weren't clearly set apart from the rest in both structures, so the two regions may not be alike.", "The program warned of embedding_orbital_count_uncertain and gap_may_close, as given below."]}}], "warnings_in_those_runs": {"gap_may_close": "In an SCF for embedding: The band gap may be spurious or overestimated because this calculation uses exact exchange with too few k-points.", "correlation_precision": "With these settings, the correlated method runs partly below double precision.", "embedding_orbital_count_uncertain": "The ccsd_t region doesn't have a well-defined number of occupied orbitals, so its energy can jump between runs."}, "structures": {"about": "r²SCAN's places in the smaller cell, in Å, of the atoms near the change, at the minimum and then at the saddle, where like atoms are paired by nearness. The saddle needn't lie beside the minimum, so the arrows needn't show a single hop, and an atom's periodic image may be nearer to the guest than the place that is shown. A star marks CCSD(T)'s region.", "unit_cell_ang": [[3.153, 0.0, 0.0], [-1.577, 2.731, 0.0], [0.0, 0.0, 12.323]], "supercell_ang": [[0.0, 10.922, 0.0], [-9.459, 5.461, 0.0], [0.0, 0.0, 12.323]], "atoms": ["H* 0.00 0.00 0.00 → 0.79 -1.36 3.08", "S* 1.57 -0.91 4.60 → 1.49 -0.95 4.53", "S* 0.00 -1.85 1.58 → 0.08 -1.77 1.62", "W* 1.60 -0.92 0.00 → 1.62 -0.88 0.01", "W* 0.00 1.85 0.00 → 0.02 1.84 0.01", "W* -1.60 -0.92 0.00 → -1.56 -0.88 0.05", "S 0.00 -1.85 -1.58 → 0.02 -1.81 -1.51", "S 1.60 0.93 1.58 → 1.61 0.95 1.57", "S 1.60 0.93 -1.58 → 1.60 0.93 -1.56", "S -1.61 0.93 1.58 → -1.56 0.95 1.59", "S -1.61 0.93 -1.58 → -1.56 0.91 -1.55", "S -1.58 -0.91 4.60 → -1.62 -0.92 4.58", "S 3.16 -1.82 1.58 → 3.19 -1.81 1.57", "S 0.00 -3.64 4.60 → -0.03 -3.67 4.58", "W 0.00 -1.82 6.16 → -0.05 -1.85 6.14"]}, "run_times": ["r²SCAN single point, in the DFT code, 2 runs (73 atoms): 10 s each on 16 vCPUs (AMD EPYC).", "HSE06 single point, in the DFT code, 2 runs (73 atoms): 61 to 72 s each on 16 vCPUs (AMD EPYC).", "RPA+ single point on r²SCAN's orbitals, in the DFT code, 2 runs (73 atoms): 1,468 to 1,663 s each on 32 vCPUs (AMD EPYC).", "RPA+ single point on HSE06's orbitals, in the DFT code, 2 runs (73 atoms): 1,836 to 2,137 s each on 32 vCPUs (AMD EPYC).", "CCSD(T) within RPA+ single point on HSE06's orbitals, in the DFT code, 2 runs (73 atoms): 3,882 to 4,004 s each on 32 vCPUs (AMD EPYC)."]}